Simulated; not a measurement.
{"formula": "MgPd14Au", "space_group": "Amm2", "property": "magnetic ground state among collinear orders", "method": {"name": "r²SCAN", "program": "dft", "known_error": "On metals with no moment on V to Ni or in an f shell in our tests, it told rightly whether a magnet has a net moment or is an antiferromagnet in 4 of 7, gave moments to 7 of 18 that have no magnetic order, and made weak magnets' moments several times too large. Its competing phases and elements may have used any of our builds. Put on one zero, their energies agreed within 0.13 meV per atom in nine of ten, but about one magnetic run in fifty ended in another state."}, "notes": ["The moments are spins alone, and a site's is that within a sphere whose radius is about 0.4 of its atom's shortest bond.", "A label such as Pd1 counts that element's sites, in the structure's order.", "The values with spin–orbit coupling rest on a further run, with no atom moved and the spins started along c. All the others leave it out."], "caution": "Some of these results are doubtful; see the notes after them.", "values": {"magnetic_order": "ferromagnetic", "kind_of_order_is_decided_in_this_method": false, "net_moment_μB_per_formula_unit": 4.06, "magnetisation_T": 0.2, "site_moments_μB": {"Pd1": 0.38, "Pd2": 0.37, "Pd3": 0.31, "Pd4": 0.28, "Pd5": 0.2, "Pd6": 0.41, "Pd7": 0.28}, "spin_polarisation_at_fermi_level_percent": -64, "with_spin_orbit": {"sizes_of_spin_moments_μB": {"Pd": {"from": 0.19, "to": 0.38}}, "net_spin_moment_μB_per_formula_unit": 3.69}, "without_it_on_the_same_k_points": {"sizes_of_spin_moments_μB": {"Pd": {"from": 0.2, "to": 0.4}}, "net_spin_moment_μB_per_formula_unit": 3.95}, "list_of_orders": [{"order": "parallel spins", "energy_meV_per_magnetic_atom": 0}, {"order": "spins opposed in all of the Pd3–Pd3 pairs at 4.56 Å (0.3 μB on only 6/7 of the Pd)", "energy_meV_per_magnetic_atom": 3.6}, {"order": "no moments", "energy_meV_per_magnetic_atom": 9.3}]}, "structure": {"cell": {"a": 9.137, "b": 5.538, "c": 9.592}, "sites": [["Mg", "2a", 0, 0, 0], ["Pd", "2b", 0.5, 0, 0.1678], ["Pd", "2b", 0.5, 0, 0.6676], ["Pd", "4c", 0.2494, 0, 0.8341], ["Pd", "4c", 0.251, 0, 0.333], ["Pd", "4d", 0, 0.2494, 0.2497], ["Pd", "4e", 0.5, 0.2497, 0.9175], ["Pd", "8f", 0.2507, 0.2485, 0.0838], ["Au", "2a", 0, 0, 0.4995]], "relaxed_in": "r²SCAN", "starting_structure": "a calculated one from the Alexandria database"}, "ground_state": {"method": "r²SCAN", "program": "dft", "energy_above_hull_meV_per_atom": 19}, "notes_on_the_results": {"notes": ["By their coarse meshes of k-points, the list's energies can be several meV off.", "The polarisation is averaged over about 0.1 eV, and is negative since it favours the minority spin.", "The magnetic order is undecided, since the lowest states are too close to rank with confidence. One of them has opposed spins and no net moment, and the values are for another. DFT often gives a metal weak moments that the real one lacks, so this one's may not be real.", "This is the lowest state found from 14 collinear starts. The list's distances and energies, per magnetic atom, are from rougher runs with fewer k-points, on the structure relaxed from parallel spins. With the full k-points, and relaxed only where that promised a gain, the best other state lies 3.8 meV per magnetic atom higher. The atoms that count as magnetic here are 6/7 of the Pd."]}}